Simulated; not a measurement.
{"formula": "SrMnF4", "space_group": "I4_1/a", "property": "band gap and magnetic moments under pressure", "method": {"name": "r²SCAN+U (U = 1.7 eV on Mn), from cells of slightly less and more volume with the shape and atoms relaxed, at 0 K", "program": "dft", "known_error": "In our tests of r²SCAN on nine mostly stiff crystals without moments, the gap's dE/d ln V was on average 1.0 eV from the measured one and its dE/dP 7 meV per GPa, though a soft crystal's error per GPa can be many times that, and those tests say nothing of a magnet's slopes."}, "notes": ["The remaining notes are on the crystal's structure and ground state.", "In our tests on five chlorides and bromides, the gap in r²SCAN with a U was up to 1.5 eV too narrow. We have tested no fluoride, whose gap may be several eV too narrow.", "r²SCAN+U can choose the wrong magnetic order, or give one to a crystal that really has none."], "caution": "Some of these results are doubtful; see the notes after them.", "structure": {"origin_choice": 2, "cell": {"a": 5.546, "c": 11.447}, "sites": [["Sr", "4a", 0, 0.25, 0.125], ["Mn", "4b", 0, 0.25, 0.625], ["F", "16f", 0.1912, 0.004, 0.7203]], "relaxed_in": "r²SCAN+U (U = 1.7 eV on Mn)", "starting_structure": "a calculated one from the Alexandria database"}, "values": {"gap_slope_with_pressure_meV_per_GPa": 53.9, "gap_slope_with_log_volume_eV": -2.86, "least_direct_gap_slope_with_log_volume_eV": -3.57, "log_moment_slope_with_log_volume": 0.06, "hydrostatic_bulk_modulus_GPa": 53.0}, "ground_state": {"method": "r²SCAN+U", "program": "dft", "energy_above_hull_meV_per_atom": 30, "band_gap_eV": 4.68, "magnetic_order": "antiferromagnetic"}, "notes_on_the_results": {"notes": ["With 2% less and more volume (steps of 0.02 in ln V), and the shape and atoms relaxed, in the same magnetic order, the pressure changes by +1.10 and −1.02 GPa, which is a bulk modulus of 53.0 GPa. Each 1% of volume changes a by 0.27% and c by 0.47%.", "The r²SCAN+U gap changes by +56 meV when squeezed and by −59 meV when stretched, so dE/d ln V is −2.86 eV and dE/dP is 53.9 meV per GPa.", "The least direct gap changes by +71 meV when squeezed and by −72 meV when stretched, so its dE/d ln V is −3.57 eV and its dE/dP is 67.2 meV per GPa.", "The integral of the spin density's size, which is 0.83 μB per atom, changes by −0.12% when squeezed and by +0.11% when stretched, so d ln m/d ln V is 0.06.", "In this method a strain lowers the structure's energy, so it is mechanically unstable, and these results are for it with its symmetry kept."]}, "run_times": {"this_property": ["r²SCAN+U relaxation in a fixed cell, 5 runs (12 atoms, 245 k-points, spin-polarised): from 12 s (1 step) to 24 s (4 steps) on 16 vCPUs (AMD EPYC), summing to 92 s.", "r²SCAN+U single point with band energies, 3 runs (12 atoms, 245 k-points, bands at 25 k-points, spin-polarised): 13 s each on 16 vCPUs (AMD EPYC), summing to 39 s.", "Together these used 35 vCPU-minutes."]}}